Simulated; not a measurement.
{"formula": "CsVO3", "space_group": "Pbcm", "property": "orbital make-up of the electronic states", "method": {"name": "r²SCAN, with Löwdin's projections of the states", "program": "our DFT code", "known_error": "In our tests on 61 crystals, our DFT code and VASP agreed within 0.05 eV on a centre and 1 point on a share nine times in ten, but another choice of orbitals often changes a share by 10 to 60% of itself, and typically moves a centre by 0.1 eV, or by 0.3 for an early metal's d and 0.7 for a metal's p."}, "notes": ["Our DFT code projects the states on free atoms' orbitals, made orthogonal by Löwdin's method, and our own script averages over energy, so counts and shares are approximate.", "A shell's centre is the mean energy of the middle 80% of its filled states, over all its element's atoms, and its marks are the means around their 10% and 90% points. Its count includes its share of the bonds, so a formally empty shell has one too.", "What a shell has below the lowest energy that is counted, as in the 2s bands of N, O and F, is left out, so its count can be short.", "Energies are from the valence-band top, and states are counted down to −12 eV, or −17 for Cs 5p. A shell may have gaps between its marks, so its centre is a mean and needn't be a level. Weight in a distant band can pull a mark far out, and the centre too.", "The shares of the highest filled and the lowest empty state are means over any states that are degenerate with them. Those within 0.3 eV can differ, since a flatter band nearby can outweigh that state.", "The rest of the states lies in shells that aren't named, such as most elements' outer s, or in no orbital, as between the atoms. Most metals' empty p shells aren't projected on, so their neighbours' counts and shares take in part of that weight.", "The empty d shell of Cs isn't projected on, so the other atoms' shares take in part of that weight.", "These states are calculated without spin–orbit coupling, which would split Cs 5p.", "The remaining notes are on the crystal's structure and ground state.", "In a chromate or an alkali metal's vanadate, the gap in r²SCAN can be too wide, as four were by 15 to 23% in our tests."], "caution": "The crystal's structure or ground state is in some doubt; see the notes after the results.", "structure": {"cell": {"a": 5.458, "b": 12.305, "c": 5.783}, "sites": [["Cs", "4d", 0.0859, 0.0977, 0.25], ["V", "4d", 0.4494, 0.8279, 0.25], ["O", "4c", 0.4588, 0.25, 0], ["O", "4d", 0.1514, 0.8471, 0.25], ["O", "4d", 0.4102, 0.4451, 0.25]], "relaxed_in": "r²SCAN", "starting_structure": "a measured one from the Crystallography Open Database"}, "values": {"filled_shells": {"Cs 5p": {"electrons_per_atom": 6.0, "centre_eV": -5.81, "lower_mark_eV": -6.2, "upper_mark_eV": -4.8}, "V 3d": {"electrons_per_atom": 3.0, "centre_eV": -2.65, "lower_mark_eV": -3.9, "upper_mark_eV": -1.4}, "O 2p": {"electrons_per_atom": 4.8, "centre_eV": -1.69, "lower_mark_eV": -3.5, "upper_mark_eV": -0.2}}, "shares_within_0.3_eV_of_the_valence_band_top_percent": {"O 2p": 97, "V 3d": 1, "the rest": 2}, "shares_within_0.3_eV_of_the_conduction_band_bottom_percent": {"V 3d": 73, "O 2p": 23, "the rest": 4}, "shares_of_the_highest_filled_state_percent": {"O 2p": 98, "the rest": 2}, "shares_of_the_lowest_empty_state_percent": {"V 3d": 73, "O 2p": 21, "the rest": 5}}, "ground_state": {"method": "r²SCAN", "program": "our DFT code", "energy_above_hull_meV_per_atom": 0, "magnetic_order": "none"}, "notes_on_the_results": {"notes": ["The highest energy at which Cs 5p holds most of the states is −5.33 eV, and the next band begins 1.35 eV above that.", "The remaining notes are on the crystal's structure and ground state.", "Learned potentials relaxed some other structures of this formula and put them higher, and DFT didn't calculate them, so one may still be lower."]}, "run_times": {"this_property": ["Our DFT code, r²SCAN single point with density of states (20 atoms, 75 k-points, 500-point k-mesh for the density of states): 30 s on 16 vCPUs (AMD EPYC)."]}}